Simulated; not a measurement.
{"formula": "SiS2", "space_group": "P2_1/c", "property": "elastic stiffness", "method": {"name": "r²SCAN, from the stresses under strains of about 1% with the atoms relaxed, at 0 K", "program": "dft", "known_error": "In our tests of r²SCAN on semiconductors and insulators without moments, the bulk modulus was typically 6% from the measured one (167 crystals), and the shear modulus 4%, mostly too high (57)."}, "notes": ["The constants are the independent ones, in Voigt's notation, with x along a and y in the plane of a and b.", "The first three moduli are a polycrystal's, as Hill's means of Reuss's and Voigt's bounds, and they give the sound speeds and the Debye temperature. The hydrostatic bulk modulus is a single crystal's, in the limit of zero pressure. The minimum conductivity is Cahill's estimate of what vibrations alone would carry in the same solid fully disordered, at high temperature, and isn't the crystal's.", "An elastically stable crystal can still have unstable vibrations.", "The remaining notes are on the crystal's structure and ground state.", "The gap in r²SCAN is typically 20 to 30% too narrow, by our tests."], "caution": "The crystal's structure or ground state is in some doubt; see the notes after the results.", "values": {"bulk_modulus_GPa": 24.3, "shear_modulus_GPa": 15.4, "young_modulus_GPa": 38.1, "poisson_ratio": 0.24, "elastically_stable": true, "elastic_constants_GPa": {"C11": 41.0, "C12": 20.0, "C13": 16.5, "C22": 40.7, "C23": 20.4, "C33": 31.2, "C44": 24.4, "C55": 19.7, "C66": 24.3, "C15": -3.9, "C25": -1.5, "C35": -6.4, "C46": -5.1}, "density_g_per_cm3": 2.24, "hydrostatic_bulk_modulus_GPa": 23.4, "bulk_modulus_bounds_GPa": [23.4, 25.2], "shear_modulus_bounds_GPa": [13.4, 17.4], "universal_anisotropy_index": 1.6, "bulk_over_shear_modulus": 1.58, "young_moduli_along_x_y_z_GPa": [29.1, 24.3, 18.3], "linear_compressibilities_along_x_y_z_per_TPa": [12.7, 7.36, 22.7], "longitudinal_sound_speed_km_per_s": 4.47, "transverse_sound_speed_km_per_s": 2.62, "mean_sound_speed_km_per_s": 2.91, "debye_temperature_K": 305, "minimum_lattice_thermal_conductivity_W_per_m_K": 0.67}, "measured": ["Measured on SiS2 (orthorhombic, Ibam): density 2.04 g/cm³.", "Measured on SiS2 (Ibam): density 2020 kg/m³ (298 K).", "Measured on SiS2 (orthorhombic, Ibam): density 2.02 g/cm³."], "structure": {"cell": {"a": 7.39, "b": 7.52, "c": 15.081, "beta": 101.89}, "sites": [["Si", "4e", 0.0591, 0.1406, 0.3365], ["Si", "4e", 0.1966, 0.1294, 0.6645], ["Si", "4e", 0.3653, 0.1295, 0.0009], ["S", "4e", 0.0863, 0.611, 0.9036], ["S", "4e", 0.0894, 0.1276, 0.921], ["S", "4e", 0.2242, 0.6228, 0.2308], ["S", "4e", 0.2554, 0.1409, 0.2495], ["S", "4e", 0.4054, 0.1372, 0.5843], ["S", "4e", 0.4143, 0.6184, 0.5713]], "relaxed_in": "r²SCAN", "starting_structure": "a calculated one from the Materials Project"}, "ground_state": {"method": "r²SCAN", "program": "dft", "energy_above_hull_meV_per_atom": 18, "magnetic_order": "none"}, "notes_on_the_results": {"notes": ["The remaining notes are on the crystal's structure and ground state.", "The crystal lies 18 meV per atom above another structure of this formula, one built by analogy with a form of GeS₂, in space group P2_1/c too, whose strongest bonds, judged by their lengths, form layers."]}, "run_times": {"this_property": ["r²SCAN relaxation in a fixed cell for the elastic constants, 9 runs (36 atoms, 24 k-points): from 17 s (3 steps) to 34 s (5 steps) on 16 vCPUs (AMD EPYC), summing to 3.8 min."]}}